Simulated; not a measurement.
{"material": "TiCu₂Al on GaAs(110)", "family": "metallic compounds on III–V and II–VI semiconductors", "design": {"semiconductor": "GaAs", "face": "(110)", "contact": "TiCu2Al"}, "name": "TiCu₂Al on GaAs(110)", "semiconductor": "GaAs", "semiconductor_face": "(110)", "contact": "TiCu2Al", "contact_structure": "relaxed from COD 1541231", "contact_space_group": "Fm-3m", "spin": "none, so any magnetic order is left out", "terminating_element": null, "segregated_element": null, "method": "Periodic cells of alternating semiconductor and contact, each with two interfaces and its own orientation of the contact, which takes the strain. The learned potential PET-MAD chose each cell's endings and arrangement. Our DFT code then relaxed all but the semiconductor's middle in r²SCAN (PAW, 480 eV). A barrier joins r²SCAN's Fermi level to the bulk's HSE06 band edges through the electrostatic potential in that middle, with spin–orbit coupling in the valence edge. It and the interface energy are means of the cell's two interfaces. The interface energy is against the bulk semiconductor and the strained contact, whose strain energy is the learned potential's, at the chemical potentials given, which are in the middle of any range that is left free, and against the pure element for any added atoms. That with no reservoir has each cell at the potentials that favour it least, of those that the two crystals allow. A relaxation has settled once its forces are under 0.12 eV/Å and the next step promises under 0.03 eV, or once they are under 0.35 eV/Å and two steps have gained under 0.03 eV.", "check_against_measurements": {"summary": "This method failed its comparison with measurements on such contacts. Against 47 published barriers of cleanly laid contacts on III–V crystals, nearly all pure metals and two on an antimony-covered face, it was 0.30 eV off (root mean square), and 0.19 eV too low on average. The difference between two contacts on one crystal was 0.22 eV off, which is worse than the 0.17 eV of predicting none, though the difference between two semiconductors under one metal did beat that. These compounds, the ordered alloys and interface energies are unchecked. So these values are this method's, and aren't known to be a real contact's.", "properties": {}}, "notes": ["with one cell, the barrier is that of the arrangement found, and another search could give a different one", "arsenic's chemical potential is against its layers as r²SCAN relaxed them, which lie much further apart than in grey arsenic", "every interface is clean and at 0 K; the search lets the outer 3 to 4 Å of each crystal mix, which for a reactive metal can take up most or all of the contact, as that may be only 11 Å thick", "the search is short and can miss the lowest arrangement, and the barriers have no image lowering or band bending", "the k-mesh is shifted to leave out the zone's centre, so states at a band's very edge aren't sampled; a negative barrier means that the Fermi level lies in the band, and its size is rough", "VASP supplied the band edges' small steps from the k-mesh to the true extrema, and the spin–orbit shift"], "electron_barrier_eV": 0.35, "hole_barrier_eV": 0.87, "hse06_band_gap_eV": 1.23, "interface_energy_J_per_m2": 1.0, "interface_energy_with_no_reservoir_J_per_m2": 1.35, "values_are": "means over the cells", "cells_without_a_result": 0, "barrier_standard_error_eV": 0.14, "barrier_standard_error_is": "from the 0.14 eV by which such a contact's cells usually scatter", "chemical_potentials_against_the_elements_eV": {"Ga": -0.45, "As": -0.45, "Ti": -0.46, "Cu": -0.23, "Al": -0.46}, "cells": [{"contact_face": "(100)", "contact_strains_percent": [0.6, -5.2], "area_angstrom2": 68.2, "formula": "Al20As39Cu33Ga38Ti21", "electron_barrier_eV": 0.35, "hole_barrier_eV": 0.87, "interface_energy_J_per_m2": 1.0, "rough_electron_barriers_at_the_semiconductors_upper_and_lower_faces_from_the_field_in_its_middle_eV": [0.26, 0.45], "k_mesh": [6, 2, 1], "largest_force_eV_per_angstrom": 0.072, "relaxation_settled": true, "thickest_mixed_layer_angstrom": 0.5, "contact_atoms": 74, "contact_atoms_over_3.6_angstrom_from_the_semiconductors": 46, "structure_from_the_learned_potential": {"lattice_angstrom": [[0.0, 5.671, 0.0], [-12.029, 0.0, 0.0], [-4.304, 2.438, 40.581]], "species": ["Al", "Al", "Ti", "Al", "Ti", "Al", "Ti", "Ti", "Cu", "Cu", "Cu", "Cu", "Cu", "Cu", "Cu", "Cu", "Al", "Al", "Ti", "Al", "Al", "Ti", "Ti", "Ti", "As", "As", "Ga", "Ga", "Ga", "As", "As", "Ga", "As", "As", "Ga", "Ga", "Ga", "Ga", "Ga", "As", "As", "As", "Ga", "As", "Ga", "As", "Ga", "As", "Ga", "As", "Ga", "As", "Ga", "As", "Ga", "As", "Ga", "As", "Ga", "As", "Ga", "As", "Ga", "As", "Ga", "As", "Ga", "As", "Ga", "As", "Ga", "As", "Ga", "As", "Ga", "As", "Ga", "As", "Ga", "As", "Ga", "As", "Ga", "As", "As", "As", "As", "Ga", "Ga", "Ga", "Ga", "Ga", "As", "Ga", "As", "As", "Ti", "As", "As", "Ga", "Ga", "Cu", "As", "Ti", "Ti", "Ti", "Al", "Ti", "Al", "Al", "Al", "Cu", "Cu", "Cu", "Cu", "Cu", "Cu", "Cu", "Cu", "Ti", "Al", "Ti", "Ti", "Al", "Al", "Ti", "Al", "Cu", "Cu", "Cu", "Cu", "Cu", "Cu", "Cu", "Cu", "Ti", "Ti", "Ti", "Ti", "Al", "Al", "Al", "Al", "Cu", "Cu", "Cu", "Cu", "Cu", "Cu", "Cu", "Cu"], "cartesian_positions_angstrom": [[-10.338, 3.863, -17.302], [-4.355, 3.856, -17.303], [-4.342, 0.986, -17.311], [-7.345, 1.017, -17.278], [-10.355, 1.055, -17.29], [-1.328, 1.022, -17.258], [-7.33, 3.874, -17.282], [-1.334, 3.857, -17.255], [-2.899, 2.414, -15.827], [-11.805, 5.264, -15.816], [-5.82, 2.364, -15.794], [-8.888, 5.304, -15.782], [-8.839, 2.473, -15.763], [-11.797, 2.502, -15.698], [-2.874, 5.228, -15.695], [-5.81, 5.276, -15.693], [-7.278, 3.825, -14.307], [-1.323, 3.829, -14.244], [-1.367, 1.058, -14.239], [-10.384, 1.103, -14.216], [-4.334, 0.948, -14.139], [-4.345, 3.759, -14.14], [-7.383, 0.977, -14.098], [-10.279, 3.932, -14.051], [-11.989, 5.27, -12.614], [-8.451, 4.94, -12.336], [-2.55, 2.363, -12.306], [-8.955, 2.308, -12.265], [-6.048, 2.287, -12.215], [-4.287, 4.157, -11.776], [-9.936, 1.519, -10.065], [-12.007, 5.813, -10.155], [-2.062, 1.446, -10.06], [-6.032, 1.335, -9.963], [-8.063, 5.64, -9.92], [-4.017, 5.651, -9.85], [-1.98, 2.848, -8.027], [-10.046, 2.854, -8.015], [-6.017, 2.812, -8.007], [-12.021, 4.313, -8.134], [-8.021, 4.201, -7.992], [-4.006, 4.199, -7.939], [0.0, 0.0, -6.015], [-2.005, 1.418, -6.015], [-8.019, 0.0, -6.015], [-10.024, 1.418, -6.015], [-4.01, 0.0, -6.015], [-6.015, 1.418, -6.015], [-10.024, 2.835, -4.01], [0.0, 4.253, -4.01], [-6.015, 2.835, -4.01], [-8.019, 4.253, -4.01], [-2.005, 2.835, -4.01], [-4.01, 4.253, -4.01], [-8.019, 0.0, -2.005], [-10.024, 1.418, -2.005], [-4.01, 0.0, -2.005], [-6.015, 1.418, -2.005], [0.0, 0.0, -2.005], [-2.005, 1.418, -2.005], [-6.015, 2.835, 0.0], [-8.019, 4.253, 0.0], [-2.005, 2.835, 0.0], [-4.01, 4.253, 0.0], [-10.024, 2.835, 0.0], [-12.029, 4.253, 0.0], [-4.01, 0.0, 2.005], [-6.015, 1.418, 2.005], [0.0, 0.0, 2.005], [-2.005, 1.418, 2.005], [-8.019, 0.0, 2.005], [-10.024, 1.418, 2.005], [-2.005, 2.835, 4.01], [-4.01, 4.253, 4.01], [-10.024, 2.835, 4.01], [-12.029, 4.253, 4.01], [-6.015, 2.835, 4.01], [-8.019, 4.253, 4.01], [0.0, 0.0, 6.015], [-2.005, 1.418, 6.015], [-8.019, 0.0, 6.015], [-10.024, 1.418, 6.015], [-4.01, 0.0, 6.015], [-6.015, 1.418, 6.015], [-12.033, 4.206, 7.994], [-7.991, 4.193, 7.989], [-4.04, 4.33, 8.093], [-2.061, 2.91, 7.956], [-10.013, 2.82, 8.004], [-5.98, 2.803, 8.056], [-0.104, 5.719, 9.864], [-7.821, 5.673, 9.877], [-1.997, 1.564, 9.966], [-4.048, 5.815, 10.104], [-9.981, 1.292, 10.028], [-6.037, 1.604, 10.218], [-10.034, 5.072, 12.046], [-7.539, 4.636, 12.206], [-0.678, 5.03, 12.211], [-1.217, 2.261, 12.197], [-10.103, 2.156, 12.345], [-7.235, 1.938, 12.365], [-4.067, 4.918, 12.455], [-5.725, 3.54, 13.845], [-2.503, 0.62, 13.993], [-11.67, 3.486, 13.987], [-5.654, 0.685, 14.016], [-8.67, 0.571, 14.112], [-11.559, 0.664, 14.145], [-2.668, 3.418, 14.144], [-8.71, 3.421, 14.168], [-4.202, 2.054, 15.506], [-7.096, 2.082, 15.603], [-7.057, 4.862, 15.635], [-4.186, 4.885, 15.636], [-1.113, 4.865, 15.659], [-10.194, 4.849, 15.662], [-1.057, 2.034, 15.671], [-10.183, 2.068, 15.724], [-2.659, 3.445, 17.116], [-2.653, 0.635, 17.112], [-8.611, 3.472, 17.147], [-5.625, 0.648, 17.147], [-8.618, 0.624, 17.147], [-5.619, 3.454, 17.167], [-11.654, 0.607, 17.2], [-11.665, 3.463, 17.209], [-7.124, 4.888, 18.682], [-4.116, 2.039, 18.704], [-1.184, 4.875, 18.676], [-10.115, 2.044, 18.68], [-4.115, 4.889, 18.676], [-1.17, 2.039, 18.677], [-10.113, 4.873, 18.698], [-7.136, 2.043, 18.702], [-8.633, 0.62, 20.232], [-5.625, 3.467, 20.224], [-2.632, 0.629, 20.243], [-11.662, 3.46, 20.203], [-5.627, 0.625, 20.229], [-2.634, 3.466, 20.24], [-11.659, 0.625, 20.208], [-8.629, 3.461, 20.232], [-7.114, 2.034, 21.756], [-4.15, 4.888, 21.772], [-1.116, 2.054, 21.773], [-10.162, 4.868, 21.76], [-4.142, 2.049, 21.787], [-1.099, 4.887, 21.769], [-10.163, 2.041, 21.732], [-7.124, 4.874, 21.785]]}, "structure_relaxed_in_r2scan": {"lattice_angstrom": [[0.0, 5.671, 0.0], [-12.029, 0.0, 0.0], [-4.294, 2.446, 40.532]], "species": ["Al", "Al", "Ti", "Al", "Ti", "Al", "Ti", "Ti", "Cu", "Cu", "Cu", "Cu", "Cu", "Cu", "Cu", "Cu", "Al", "Al", "Ti", "Al", "Al", "Ti", "Ti", "Ti", "As", "As", "Ga", "Ga", "Ga", "As", "As", "Ga", "As", "As", "Ga", "Ga", "Ga", "Ga", "Ga", "As", "As", "As", "Ga", "As", "Ga", "As", "Ga", "As", "Ga", "As", "Ga", "As", "Ga", "As", "Ga", "As", "Ga", "As", "Ga", "As", "Ga", "As", "Ga", "As", "Ga", "As", "Ga", "As", "Ga", "As", "Ga", "As", "Ga", "As", "Ga", "As", "Ga", "As", "Ga", "As", "Ga", "As", "Ga", "As", "As", "As", "As", "Ga", "Ga", "Ga", "Ga", "Ga", "As", "Ga", "As", "As", "Ti", "As", "As", "Ga", "Ga", "Cu", "As", "Ti", "Ti", "Ti", "Al", "Ti", "Al", "Al", "Al", "Cu", "Cu", "Cu", "Cu", "Cu", "Cu", "Cu", "Cu", "Ti", "Al", "Ti", "Ti", "Al", "Al", "Ti", "Al", "Cu", "Cu", "Cu", "Cu", "Cu", "Cu", "Cu", "Cu", "Ti", "Ti", "Ti", "Ti", "Al", "Al", "Al", "Al", "Cu", "Cu", "Cu", "Cu", "Cu", "Cu", "Cu", "Cu"], "cartesian_positions_angstrom": [[-10.334, 3.847, -17.292], [-4.362, 3.826, -17.283], [-4.341, 0.938, -17.297], [-7.348, 1.0, -17.249], [-10.354, 1.045, -17.299], [-1.334, 0.995, -17.226], [-7.326, 3.865, -17.29], [-1.353, 3.826, -17.263], [-2.905, 2.379, -15.825], [-11.803, 5.231, -15.822], [-5.819, 2.337, -15.799], [-8.907, 5.282, -15.76], [-8.849, 2.463, -15.75], [-11.786, 2.488, -15.688], [-2.881, 5.191, -15.648], [-5.807, 5.254, -15.643], [-7.284, 3.809, -14.305], [-1.313, 3.809, -14.246], [-1.401, 1.055, -14.222], [-10.409, 1.073, -14.211], [-4.325, 0.875, -14.082], [-4.346, 3.669, -14.145], [-7.364, 0.982, -14.093], [-10.274, 3.9, -14.035], [-12.002, 5.256, -12.629], [-8.46, 4.979, -12.365], [-2.548, 2.371, -12.289], [-8.974, 2.278, -12.282], [-6.008, 2.3, -12.221], [-4.265, 4.254, -11.831], [-9.943, 1.538, -10.052], [-11.996, 5.81, -10.183], [-2.062, 1.458, -10.035], [-6.026, 1.356, -9.955], [-8.069, 5.646, -9.948], [-4.014, 5.67, -9.839], [-1.967, 2.855, -8.02], [-10.043, 2.869, -8.013], [-6.024, 2.821, -8.004], [-12.023, 4.331, -8.118], [-8.018, 4.221, -7.987], [-4.006, 4.195, -7.938], [0.0, 0.0, -6.015], [-2.005, 1.418, -6.015], [-8.019, 0.0, -6.015], [-10.024, 1.418, -6.015], [-4.01, 0.0, -6.015], [-6.015, 1.418, -6.015], [-10.024, 2.835, -4.01], [0.0, 4.253, -4.01], [-6.015, 2.835, -4.01], [-8.019, 4.253, -4.01], [-2.005, 2.835, -4.01], [-4.01, 4.253, -4.01], [-8.019, 0.0, -2.005], [-10.024, 1.418, -2.005], [-4.01, 0.0, -2.005], [-6.015, 1.418, -2.005], [0.0, 0.0, -2.005], [-2.005, 1.418, -2.005], [-6.015, 2.835, 0.0], [-8.019, 4.253, 0.0], [-2.005, 2.835, 0.0], [-4.01, 4.253, 0.0], [-10.024, 2.835, 0.0], [-12.029, 4.253, 0.0], [-4.01, 0.0, 2.005], [-6.015, 1.418, 2.005], [0.0, 0.0, 2.005], [-2.005, 1.418, 2.005], [-8.019, 0.0, 2.005], [-10.024, 1.418, 2.005], [-2.005, 2.835, 4.01], [-4.01, 4.253, 4.01], [-10.024, 2.835, 4.01], [-12.029, 4.253, 4.01], [-6.015, 2.835, 4.01], [-8.019, 4.253, 4.01], [0.0, 0.0, 6.015], [-2.005, 1.418, 6.015], [-8.019, 0.0, 6.015], [-10.024, 1.418, 6.015], [-4.01, 0.0, 6.015], [-6.015, 1.418, 6.015], [-12.044, 4.206, 7.978], [-8.001, 4.201, 7.979], [-4.046, 4.344, 8.099], [-2.072, 2.904, 7.973], [-10.021, 2.834, 7.994], [-5.988, 2.807, 8.075], [-0.1, 5.705, 9.867], [-7.857, 5.677, 9.892], [-1.986, 1.563, 9.983], [-4.064, 5.835, 10.146], [-9.997, 1.314, 9.987], [-6.072, 1.612, 10.229], [-10.034, 5.076, 11.992], [-7.534, 4.682, 12.216], [-0.661, 5.015, 12.225], [-1.184, 2.247, 12.241], [-10.049, 2.172, 12.307], [-7.264, 1.969, 12.433], [-4.055, 4.94, 12.489], [-5.712, 3.515, 13.815], [-2.46, 0.628, 13.988], [-11.627, 3.482, 14.006], [-5.656, 0.665, 13.991], [-8.688, 0.565, 14.089], [-11.536, 0.672, 14.121], [-2.699, 3.398, 14.142], [-8.691, 3.42, 14.147], [-4.231, 2.028, 15.475], [-7.078, 2.076, 15.591], [-7.021, 4.843, 15.6], [-4.192, 4.88, 15.616], [-1.114, 4.852, 15.614], [-10.182, 4.844, 15.645], [-1.05, 2.026, 15.658], [-10.163, 2.056, 15.711], [-2.647, 3.428, 17.106], [-2.658, 0.623, 17.068], [-8.6, 3.473, 17.142], [-5.623, 0.634, 17.157], [-8.601, 0.615, 17.118], [-5.604, 3.441, 17.139], [-11.649, 0.587, 17.187], [-11.656, 3.446, 17.186], [-7.111, 4.866, 18.658], [-4.101, 2.038, 18.672], [-1.19, 4.861, 18.64], [-10.1, 2.032, 18.644], [-4.105, 4.862, 18.628], [-1.164, 2.025, 18.642], [-10.107, 4.863, 18.663], [-7.142, 2.042, 18.673], [-8.63, 0.606, 20.209], [-5.614, 3.45, 20.204], [-2.628, 0.616, 20.206], [-11.656, 3.455, 20.175], [-5.617, 0.609, 20.193], [-2.628, 3.452, 20.219], [-11.649, 0.614, 20.17], [-8.628, 3.449, 20.201], [-7.099, 2.021, 21.715], [-4.148, 4.878, 21.75], [-1.105, 2.043, 21.746], [-10.152, 4.845, 21.753], [-4.141, 2.032, 21.783], [-1.076, 4.887, 21.74], [-10.168, 2.035, 21.688], [-7.134, 4.845, 21.761]]}}], "notes_on_the_results": {"notes": ["the search could add or remove atoms at the chemical potentials given, as if from a reservoir, and the interface energy includes what that gained; had the two crystals been their only source, with pure elements left over, the same cells would give 1.35 J/m², or less if those elements reacted in turn", "the calculated gap is 0.2 to 0.4 eV narrower than the measured one"]}, "run_times": ["structure search with the learned potential PET-MAD, 3 runs (105 to 163 atoms): 680 to 789 s each on 16 vCPUs (AMD EPYC).", "r²SCAN relaxation in our DFT code (151 atoms): 277 s on 16 vCPUs (AMD EPYC).", "r²SCAN single point in our DFT code (151 atoms): 1,189 s on 16 vCPUs (AMD EPYC)."]}